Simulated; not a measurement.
{"material": "amorphous SiO₂/largely crystalline HfO₂ with an oxide layer of 50% Ga and 50% Gd", "family": "dipole layers between amorphous silica and largely crystalline hafnia", "design": {"dopant": "Ga", "codopant": "Gd", "share": 50}, "added_cations_1e14_per_cm2": {"Ga": 3.63, "Gd": 3.63}, "method": "Learned potentials made this structure. NEP89 quenched the two films, and PET-MAD relaxed them, and then, with every mass set to 25 u, melted the middle of the stack at 5000 K, held it at 3200 K for 4.5 ps, cooled it to 1400 K in 9 ps and then to 100 K, and relaxed it. r²SCAN in VASP at 420 eV (PAW, Γ point, dipole correction) then relaxed it for up to 12 steps, towards 0.12 eV/Å. Atoms tagged 0 stayed where the potentials put them, and those tagged 2 moved as one body. A threshold shift is the vacuum step of a blank, which is the same stack with a layer of HfO₂, less this stack's. The learned potential is poor for open 4f shells, so it melted Y in place of Gd, and only the DFT relaxation tells the two apart. There Gd is trivalent, with its 4f electrons held in the core, so their levels are left out of the gap. Our DFT code has no PAW file of Eu, Gd or Yb with 4f in the core, so VASP calculated these cells. The undoped ones are our DFT code's.", "check_against_measurements": "This method missed its check: for six elements, differences between mean shifts were 0.32 V off, where 0.25 was allowed and predicting no change gives 0.44. That supports a large change's direction, and not its size. The other quantities are unchecked. No measured shift was compared for Ga. Measured with Gd alone, in other stacks: about −0.35 V from a cap of unknown dose, though +0.11 V without the gate's silicon overlayer (Caraveo-Frescas et al., Applied Physics Letters, 2012).", "limits": "There is no silicon channel, gate metal or fixed charge, and the layer was put at the interface by hand. The potentials have no explicit long-range electrostatics. PET-MAD's energies favour large dipoles more than r²SCAN's do, so it probably exaggerates differences between layers. The slab's free faces can set its gap. The melt's height is fixed by an assumed volume for each oxide, which the added thickness mostly repeats.", "note": "This is one small glass. Its step scatters from glass to glass by 0.6 to 1.2 V, depending on the layer, so only the mean of many is a prediction. A state's shares are of its weight inside VASP's PAW spheres, and another division would give other shares.", "zero_of_the_shifts": "The blank only adds HfO₂ to HfO₂, which should shift nothing, yet its vacuum step lies 0.26 ± 0.05 V from that of the stack with no layer, for an unknown cause. So the zero of these shifts is unsure by about that much, and those from the blank were mostly more negative than the measured ones. This layer's mean shift is negative from the blank and positive from the stack with no layer, so the calculation doesn't show which way it moves a threshold.", "threshold_shift_of_all_cells_V": {"mean": -0.247, "standard_error": 0.072, "cells": 127, "mean_from_the_stack_with_no_layer": 0.017}, "r2SCAN": {"vacuum_step_hafnia_less_silica_eV": -2.467, "slab_gap_eV": 3.119, "highest_filled_state_shares": {"O": 0.91, "Si": 0.0, "Hf": 0.0, "Gd": 0.05, "Ga": 0.04}, "lowest_empty_state_shares": {"O": 0.14, "Si": 0.0, "Hf": 0.85, "Gd": 0.0, "Ga": 0.01}, "threshold_shift_V": 0.85, "largest_force_left_eV_per_angstrom": 0.242, "dopants": {"Ga": {"effective_coordination_number": 3.84, "oxygen_bond_angstrom": 1.855, "share_of_its_oxygens_on_Si": 0.36, "share_of_its_oxygens_on_Hf": 0.57}, "Gd": {"effective_coordination_number": 5.56, "oxygen_bond_angstrom": 2.297, "share_of_its_oxygens_on_Si": 0.52, "share_of_its_oxygens_on_Hf": 0.52}}, "Si_O_Si_bridges": 41, "oxygens_on_one_Si": 14, "O_O_bonds": 0}, "structure_from_the_learned_potentials": {"cell_angstrom": [10.5, 10.5, 29.0], "elements": "O O O O Si O Si O O O O O Si O O Si Si Si O Si Si O O O Si O Si O O Si O O O Si O O O O O Si Si O O Si O O O O O Si Si O O O O O O Si Si O Si O O O Si Si O O Si O O Si O O Hf Hf O O O O O O O O O Hf Hf O Hf O Hf Hf Hf Hf O O Hf O Hf O O O O O O O O Hf Hf O Hf Hf Hf O O O Hf O O O O O O Hf O Hf O O O O O O Hf Hf O O O Hf O O O O Hf Hf O O O Gd O O O O Ga Gd Gd O Ga Gd O O Ga Ga O O", "tags": "10110000110111101011100100001110110111110001000101110100000011100101001011211212112221121211122221221211121222221122222121121111121221211112221211111111111111111111", "positions_angstrom": [[4.692, 7.906, 10.565], [8.443, 6.073, 7.878], [3.53, 3.438, 14.404], [4.981, 10.253, 11.714], [9.724, 2.888, 8.36], [2.887, 0.908, 8.064], [4.263, 3.494, 7.032], [10.034, 6.24, 5.868], [0.868, 8.937, 10.175], [9.481, 1.72, 16.056], [4.219, 4.968, 6.365], [9.846, 6.342, 10.486], [3.734, 1.738, 9.256], [4.909, 5.383, 10.05], [0.425, 4.617, 12.411], [7.697, 0.242, 5.889], [8.272, 2.694, 15.532], [8.454, 5.959, 6.245], [6.853, 1.347, 11.269], [8.968, 5.428, 14.56], [3.51, 2.054, 15.352], [3.634, 6.554, 8.227], [2.22, 6.694, 6.063], [8.637, 3.197, 11.734], [1.938, 1.7, 6.978], [7.77, 4.581, 5.655], [6.352, 8.117, 6.149], [4.83, 7.526, 6.005], [7.532, 5.601, 10.253], [5.914, 0.268, 10.492], [6.803, 3.333, 9.731], [3.028, 2.708, 6.276], [8.928, 8.8, 9.009], [8.923, 5.578, 9.372], [8.655, 2.882, 7.172], [9.042, 1.913, 9.514], [5.837, 4.097, 12.044], [4.515, 2.194, 16.665], [3.436, 1.958, 10.821], [7.897, 2.439, 10.564], [7.491, 9.409, 8.532], [9.236, 10.458, 5.446], [0.541, 7.594, 7.963], [1.645, 7.949, 11.218], [6.641, 9.567, 5.417], [3.904, 3.24, 8.624], [10.012, 4.357, 8.994], [6.841, 9.608, 9.968], [6.643, 8.289, 7.732], [3.941, 6.635, 9.812], [6.248, 4.643, 10.589], [2.714, 8.903, 11.992], [7.672, 0.173, 7.524], [0.681, 7.312, 12.347], [0.144, 10.117, 7.731], [0.609, 8.67, 5.562], [5.844, 3.1, 6.861], [0.024, 8.908, 8.811], [0.727, 7.261, 6.363], [7.322, 1.73, 5.337], [10.222, 6.02, 12.047], [7.764, 5.763, 15.584], [2.459, 6.724, 10.501], [1.306, 0.767, 5.806], [0.179, 10.134, 6.1], [4.333, 8.761, 11.909], [0.671, 2.4, 7.779], [4.792, 8.224, 13.37], [3.73, 6.478, 6.629], [7.495, 7.1, 5.603], [5.127, 0.863, 9.233], [7.357, 3.101, 6.244], [5.173, 5.275, 19.884], [0.212, 1.96, 19.876], [7.54, 7.189, 23.235], [1.118, 3.944, 19.546], [2.959, 3.474, 18.721], [8.687, 1.939, 23.662], [4.756, 5.416, 16.35], [9.014, 3.691, 21.85], [2.73, 0.431, 18.505], [7.633, 8.979, 19.421], [3.437, 5.436, 23.66], [1.04, 3.686, 21.657], [1.001, 8.939, 23.615], [1.058, 10.482, 19.567], [8.671, 9.102, 17.412], [8.689, 8.937, 23.663], [6.525, 3.699, 19.666], [6.288, 3.691, 21.65], [3.84, 9.028, 18.345], [3.58, 5.548, 18.086], [1.041, 7.234, 19.524], [7.54, 3.689, 23.236], [3.443, 8.943, 23.659], [6.247, 8.941, 23.604], [4.879, 8.941, 22.129], [4.488, 8.857, 16.144], [10.131, 8.94, 22.14], [3.442, 1.94, 23.658], [5.057, 7.238, 18.179], [3.759, 3.689, 21.842], [10.37, 6.878, 17.876], [10.342, 8.884, 20.043], [2.443, 7.504, 17.687], [3.763, 7.19, 21.85], [8.96, 3.766, 14.43], [4.879, 1.941, 22.129], [7.543, 0.188, 23.236], [0.998, 1.941, 23.617], [10.13, 1.94, 22.142], [2.292, 3.688, 23.239], [6.588, 0.214, 19.473], [10.111, 8.764, 16.084], [9.012, 7.192, 21.844], [6.242, 5.44, 23.607], [2.292, 7.189, 23.24], [6.289, 7.188, 21.648], [1.042, 7.192, 21.656], [2.333, 5.678, 19.684], [3.762, 0.192, 21.843], [10.375, 5.494, 20.106], [2.657, 6.657, 14.681], [2.297, 0.189, 23.241], [2.077, 1.605, 15.836], [6.568, 7.206, 19.494], [10.215, 3.834, 18.094], [7.691, 5.245, 19.188], [5.146, 2.046, 19.809], [0.995, 5.444, 23.608], [1.84, 9.008, 15.085], [8.685, 5.442, 23.659], [4.876, 5.439, 22.131], [1.081, 7.279, 16.074], [6.246, 1.942, 23.603], [5.144, 8.952, 20.02], [10.218, 5.781, 15.539], [9.267, 1.938, 18.138], [7.723, 7.189, 17.712], [9.015, 0.189, 21.85], [1.041, 0.188, 21.66], [6.29, 0.189, 21.65], [8.94, 5.438, 17.491], [10.126, 5.443, 22.135], [5.217, 0.053, 18.045], [4.328, 1.028, 14.366], [7.055, 1.915, 14.901], [4.691, 2.372, 12.539], [7.73, 0.482, 17.727], [2.36, 8.844, 19.768], [7.305, 9.091, 15.964], [2.13, 5.16, 16.755], [3.266, 5.038, 15.269], [6.12, 7.206, 16.084], [5.943, 0.327, 15.922], [7.791, 2.093, 19.638], [10.104, 3.02, 12.78], [0.537, 0.345, 15.107], [8.961, 6.145, 13.122], [10.254, 0.126, 18.038], [3.463, 8.38, 14.645], [3.839, 1.884, 18.36], [7.977, 3.452, 17.0], [0.19, 1.479, 13.365]]}, "structure_after_r2SCAN": {"cell_angstrom": [10.5, 10.5, 29.0], "elements": "O O O O Si O Si O O O O O Si O O Si Si Si O Si Si O O O Si O Si O O Si O O O Si O O O O O Si Si O O Si O O O O O Si Si O O O O O O Si Si O Si O O O Si Si O O Si O O Si O O Hf Hf O O O O O O O O O Hf Hf O Hf O Hf Hf Hf Hf O O Hf O Hf O O O O O O O O Hf Hf O Hf Hf Hf O O O Hf O O O O O O Hf O Hf O O O O O O Hf Hf O O O Hf O O O O Hf Hf O O O Gd O O O O Ga Gd Gd O Ga Gd O O Ga Ga O O", "tags": "10110000110111101011100100001110110111110001000101110100000011100101001011211212112221121211122221221211121222221122222121121111121221211112221211111111111111111111", "positions_angstrom": [[4.696, 7.949, 10.545], [8.443, 6.073, 7.878], [3.213, 3.653, 14.148], [5.073, 10.238, 11.773], [9.724, 2.888, 8.36], [2.887, 0.908, 8.064], [4.263, 3.494, 7.032], [10.034, 6.24, 5.868], [0.931, 9.026, 10.137], [8.929, 1.953, 15.711], [4.219, 4.968, 6.365], [9.908, 6.434, 10.369], [3.742, 1.737, 9.251], [4.912, 5.437, 10.055], [0.333, 4.839, 12.472], [7.697, 0.242, 5.889], [7.768, 2.989, 15.201], [8.454, 5.959, 6.245], [6.854, 1.424, 11.254], [8.623, 5.661, 14.27], [3.108, 2.303, 15.122], [3.634, 6.554, 8.227], [2.22, 6.694, 6.063], [8.619, 3.386, 11.565], [1.938, 1.7, 6.978], [7.77, 4.581, 5.655], [6.352, 8.117, 6.149], [4.83, 7.526, 6.005], [7.572, 5.664, 10.227], [5.936, 0.302, 10.51], [6.733, 3.404, 9.715], [3.028, 2.708, 6.276], [8.93, 8.797, 9.016], [8.952, 5.603, 9.342], [8.655, 2.882, 7.172], [8.999, 1.918, 9.487], [5.915, 4.3, 12.086], [4.162, 2.485, 16.392], [3.487, 1.958, 10.824], [7.859, 2.509, 10.498], [7.491, 9.409, 8.532], [9.236, 10.458, 5.446], [0.541, 7.594, 7.963], [1.656, 8.047, 11.208], [6.641, 9.567, 5.417], [3.904, 3.24, 8.624], [10.012, 4.357, 8.994], [6.875, 9.65, 9.981], [6.643, 8.289, 7.732], [3.934, 6.668, 9.802], [6.277, 4.744, 10.586], [2.755, 8.949, 12.05], [7.672, 0.173, 7.524], [0.602, 7.493, 12.293], [0.144, 10.117, 7.731], [0.609, 8.67, 5.562], [5.844, 3.1, 6.861], [0.024, 8.908, 8.811], [0.727, 7.261, 6.363], [7.322, 1.73, 5.337], [10.152, 6.21, 11.959], [7.388, 6.009, 15.243], [2.47, 6.803, 10.533], [1.306, 0.767, 5.806], [0.179, 10.134, 6.1], [4.394, 8.767, 11.911], [0.671, 2.4, 7.779], [4.729, 8.204, 13.413], [3.73, 6.478, 6.629], [7.495, 7.1, 5.603], [5.124, 0.838, 9.241], [7.357, 3.101, 6.244], [4.818, 5.567, 19.522], [-0.166, 2.247, 19.521], [7.215, 7.49, 22.854], [0.735, 4.24, 19.167], [2.578, 3.769, 18.423], [8.363, 2.24, 23.282], [4.364, 5.63, 16.094], [8.689, 3.992, 21.469], [2.367, 0.721, 18.205], [7.254, 9.244, 19.07], [3.113, 5.736, 23.28], [0.716, 3.987, 21.276], [0.676, 9.24, 23.235], [0.68, 10.784, 19.199], [8.273, 9.348, 17.101], [8.364, 9.238, 23.282], [6.169, 3.98, 19.277], [5.964, 3.992, 21.27], [3.473, 9.317, 18.023], [3.227, 5.867, 17.802], [0.698, 7.524, 19.176], [7.216, 3.99, 22.856], [3.119, 9.244, 23.279], [5.923, 9.242, 23.224], [4.555, 9.242, 21.749], [4.056, 9.171, 15.885], [9.807, 9.241, 21.76], [3.118, 2.241, 23.278], [4.674, 7.531, 17.844], [3.435, 3.99, 21.461], [10.012, 7.093, 17.578], [9.981, 9.186, 19.664], [2.075, 7.77, 17.404], [3.439, 7.491, 21.469], [8.599, 4.007, 14.173], [4.554, 2.242, 21.749], [7.218, 0.489, 22.856], [0.674, 2.242, 23.237], [9.806, 2.241, 21.761], [1.968, 3.989, 22.859], [6.225, 0.486, 19.139], [9.704, 8.925, 15.823], [8.688, 7.493, 21.464], [5.918, 5.741, 23.226], [1.968, 7.49, 22.86], [5.965, 7.489, 21.268], [0.717, 7.493, 21.275], [1.959, 5.959, 19.369], [3.438, 0.493, 21.462], [10.016, 5.778, 19.747], [2.308, 6.884, 14.43], [1.973, 0.49, 22.861], [1.668, 1.966, 15.673], [6.204, 7.465, 19.118], [9.782, 4.091, 17.749], [7.328, 5.539, 18.886], [4.791, 2.332, 19.491], [0.671, 5.745, 23.228], [1.458, 9.22, 14.882], [8.361, 5.743, 23.279], [4.552, 5.74, 21.751], [0.724, 7.48, 15.806], [5.922, 2.243, 23.223], [4.791, 9.244, 19.671], [9.84, 6.008, 15.289], [8.862, 2.219, 17.788], [7.35, 7.444, 17.366], [8.691, 0.49, 21.47], [0.717, 0.489, 21.28], [5.966, 0.49, 21.27], [8.557, 5.724, 17.164], [9.802, 5.744, 21.755], [4.831, 0.349, 17.754], [3.87, 1.186, 14.194], [6.526, 2.283, 14.496], [4.73, 2.56, 12.541], [7.35, 0.744, 17.428], [1.982, 9.152, 19.419], [6.934, 9.345, 15.66], [1.724, 5.443, 16.502], [2.864, 5.237, 15.016], [5.696, 7.453, 15.628], [5.549, 0.562, 15.642], [7.418, 2.386, 19.295], [10.002, 3.224, 12.712], [0.168, 0.56, 14.997], [8.771, 6.39, 12.85], [9.908, 0.443, 17.632], [3.069, 8.612, 14.355], [3.458, 2.187, 18.067], [7.492, 3.716, 16.697], [0.0, 1.616, 13.178]]}, "run_times": ["melt and quench of 2 cells with the learned potential PET-MAD, 64 runs (164 atoms): 2,057 to 6,006 s each on 4 vCPUs (AMD EPYC, Intel Xeon).", "r²SCAN relaxation in VASP, 128 runs (164 atoms): 803 to 10,857 s each on 16 vCPUs (AMD EPYC, Intel Xeon).", "HSE06 single point in VASP, 4 runs (164 atoms): 1,574 to 2,315 s each on 16 vCPUs (AMD EPYC, Intel Xeon)."]}